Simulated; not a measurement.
{"formula": "KUI2Br8", "space_group": "P-1", "property": "magnetic ground state among collinear orders", "method": {"name": "r²SCAN+rVV10", "program": "dft", "known_error": "On compounds of Ce, Yb and the actinides in our tests, it told rightly whether a magnet has a net moment or is an antiferromagnet in 29 of 41, and gave moments to 30 of 43 that have no magnetic order. Its competing phases and elements may have used any of our builds. Put on one zero, their energies agreed within 0.13 meV per atom in nine of ten, but about one magnetic run in fifty ended in another state."}, "notes": ["The moments are spins alone, and a site's is that within a sphere whose radius is about 0.4 of its atom's shortest bond.", "A label such as Br1 counts that element's sites, in the structure's order.", "The values with spin–orbit coupling rest on a further run, with no atom moved and the spins started along c. All the others leave it out. A small change in an actinide's spin doesn't show that the coupling matters little.", "A partly filled 5f shell has several states in r²SCAN, and a calculation can end in one that is up to 0.1 eV per atom above the lowest, with another gap and another ranking of the magnetic orders.", "The moments on uranium are the spins alone, without the orbital moment, which opposes the spin and is usually as large or larger. The real moments on uranium, and their order, may be quite different, or they may vanish.", "r²SCAN puts the filled 5f levels of uranium too high and the empty ones too low, so the real gap may be much wider than r²SCAN's, as it was by 1.5 to 2 eV in our tests of three dioxides.", "With spin–orbit coupling a gap in r²SCAN+rVV10 is usually too narrow, so it needn't be nearer the real one than the gap without."], "caution": "Some of these results are doubtful; see the notes after them.", "structure": {"cell": {"a": 6.756, "b": 8.35, "c": 9.016, "alpha": 102.45, "beta": 88.68, "gamma": 105.29}, "sites": [["K", "1a", 0, 0, 0], ["U", "1b", 0, 0, 0.5], ["I", "2i", 0.4581, 0.519, 0.7618], ["Br", "2i", 0.0576, 0.7792, 0.6598], ["Br", "2i", 0.1051, 0.8038, 0.2519], ["Br", "2i", 0.3994, 0.1825, 0.5523], ["Br", "2i", 0.4941, 0.1929, 0.052]], "relaxed_in": "r²SCAN+rVV10", "starting_structure": "a calculated one from the Alexandria database"}, "values": {"magnetic_order": "ferromagnetic", "kind_of_order_is_decided_in_this_method": false, "net_moment_μB_per_formula_unit": 1.0, "magnetisation_T": 0.024, "site_moments_μB": {"U": 1.2, "Br1": -0.05, "Br2": -0.05, "Br3": -0.04}, "with_spin_orbit": {"sizes_of_spin_moments_μB": {"U": 1.1}, "net_spin_moment_μB_per_formula_unit": 0.94}, "without_it_on_the_same_k_points": {"sizes_of_spin_moments_μB": {"U": 1.2}, "net_spin_moment_μB_per_formula_unit": 1.0}, "list_of_orders": [{"order": "spins opposed in none of the U–U pairs at 6.76 Å, all at 8.35 Å and none at 9.02 Å", "energy_meV_per_magnetic_atom": -0.1}, {"order": "spins opposed in none of the U–U pairs at 6.76 Å, all at 8.35 Å and all at 9.02 Å", "energy_meV_per_magnetic_atom": -0.1}, {"order": "spins opposed in none of the U–U pairs at 6.76 Å, none at 8.35 Å and all at 9.02 Å", "energy_meV_per_magnetic_atom": 0.0}, {"order": "parallel spins", "energy_meV_per_magnetic_atom": 0}, {"order": "spins opposed in all of the U–U pairs at 6.76 Å, none at 8.35 Å and all at 9.02 Å", "energy_meV_per_magnetic_atom": 0.0}]}, "ground_state": {"method": "r²SCAN+rVV10", "program": "dft", "energy_above_hull_meV_per_atom": 42}, "notes_on_the_results": {"notes": ["By their coarse meshes of k-points, the list's energies can be several meV off.", "The lowest orders that were compared lie within 1 meV per magnetic atom of each other, so in this method the crystal would order only below about 10 K, if at all, unless other pairs of spins couple more strongly.", "The magnetic order is undecided, since the lowest states are too close to rank with confidence. One of them has opposed spins and no net moment, and the values are for another.", "No state is clearly lower than this one, of those found from 13 collinear starts. The list's distances and energies, per U, are from rougher runs with fewer k-points, on the structure relaxed from parallel spins. With the full k-points, and relaxed only where that promised a gain, the best other state lies 0.1 meV per U lower. That is so slight that parallel spins are shown by convention. In the rougher runs, an opposed order at 0.0 meV per U has a gap in r²SCAN+rVV10 that is 0.07 eV wider than parallel spins'. The list leaves out further states, from 0.0 up."]}}